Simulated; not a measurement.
{"formula": "SrGa2O4", "space_group": "P2_1/c", "property": "surface energy and band edges", "of": {"face": "(1 0 -1)", "termination": "half a plane of Sr, with 2 O at 0.16 Å beneath it as cut"}, "method": {"name": "r²SCAN on a slab, with HSE06 for the band edges that are marked so", "program": "dft", "known_error": "In our tests on ten faces, ionisation energies were on average 0.4 eV off in HSE06 and 0.8 in r²SCAN, and up to 1.1 and 1.7 too low (MgO), and seven faces' affinities 0.3 and 0.4 eV off on average, and up to 0.9 and 1.2; the surface energy is untested."}, "notes": ["The band edges are the crystal's own, and leave out the face's states in the gap.", "The cut leaves half of one plane on each side, and a face that ends in a whole plane can have very different values.", "The cut breaks 12.3 Sr–O (2.41 to 2.97 Å) and 4.1 Ga–O (1.82 to 1.86 Å) bonds per nm², for the two new faces together.", "The slab is bare and stoichiometric. A learned potential (PET-OMat) chose its cut and starting positions, from which r²SCAN relaxed it, with its middle held. A reconstruction may have been missed.", "The remaining notes are on the crystal's structure and ground state.", "The gap in r²SCAN is typically 20 to 30% too narrow, by our tests."], "values": {"surface_energy_J_per_m2": 1.04, "ionisation_energy_eV": 5.29, "electron_affinity_eV": 1.87, "ionisation_energy_hse06_eV": 6.08, "electron_affinity_hse06_eV": 1.55, "gap_at_face_eV": 3.18, "filled_surface_states_above_valence_top_eV": 0.12, "empty_surface_states_below_conduction_bottom_eV": 0.11, "tensile_surface_stress_averaged_over_directions_N_per_m": 0.0, "outer_atoms_move_out_from_slab_middle_A": {"Sr": -0.29}}, "structure": {"cell": {"a": 8.119, "b": 10.752, "c": 12.002, "beta": 131.05}, "sites": [["Sr", "4e", 0.2035, 0.1532, 0.1994], ["Sr", "4e", 0.2208, 0.6089, 0.2256], ["Ga", "4e", 0.1683, 0.1144, 0.905], ["Ga", "4e", 0.2585, 0.6142, 0.9296], ["Ga", "4e", 0.3486, 0.1371, 0.5677], ["Ga", "4e", 0.4025, 0.6348, 0.593], ["O", "4e", 0.0829, 0.5353, 0.7498], ["O", "4e", 0.1056, 0.2413, 0.4542], ["O", "4e", 0.1852, 0.7164, 0.4163], ["O", "4e", 0.2449, 0.5197, 0.0524], ["O", "4e", 0.3165, 0.0266, 0.0794], ["O", "4e", 0.3144, 0.1165, 0.8355], ["O", "4e", 0.4524, 0.135, 0.472], ["O", "4e", 0.4637, 0.7176, 0.7516]], "relaxed_in": "r²SCAN", "starting_structure": "a calculated one from the Materials Project", "slab": {"atoms": 168, "thickness_A": 24.3, "surface_cell": {"a": 9.05, "b": 10.75, "gamma": 90.0}}}, "ground_state": {"method": "r²SCAN", "program": "dft", "energy_above_hull_meV_per_atom": 0, "magnetic_order": "none"}, "notes_on_the_results": {"notes": ["Relaxing forms new Ga–O bonds of 1.89 Å in place of severed ones."]}, "run_times": {"this_property": ["The learned potential PET-OMat, first guess at the structure, which DFT may not use (56 atoms): 14 s on 4 vCPUs (Intel Xeon).", "The learned potential PET-OMat, screening and relaxations of candidate slabs, 4 runs: from 2.3 min (at most 128 atoms, 1 face) to 11 min (at most 128 atoms, 9 faces) on 16 vCPUs, summing to 23 min.", "r²SCAN relaxation in a fixed cell, 10 runs (4 k-points, cell with vacuum): from 30 s (56 atoms, 7 steps) to 3.4 min (168 atoms, 7 steps) on 16 vCPUs (AMD EPYC), summing to 20 min.", "r²SCAN single point, 17 runs: from 17 s (56 atoms, 3×3×3 k-mesh) to 1.8 min (112 atoms, 9 k-points, cell with vacuum) on 16 vCPUs, summing to 15 min.", "r²SCAN single point with band energies, 6 runs: from 19 s (56 atoms, 12 k-points, bands at 1 k-point) to 5.7 min (168 atoms, 6 k-points, bands at 14 k-points, cell with vacuum) on 16 vCPUs (AMD EPYC), summing to 21 min.", "r²SCAN single point with band energies (56 atoms, 8 k-points, bands at 1 k-point): 35 s on 4 vCPUs (AMD EPYC).", "HSE06 single point with band energies (56 atoms, 8 k-points, bands at 2 k-points): 54 s on 32 vCPUs (AMD EPYC).", "HSE06 single point, 2 runs (112 atoms, cell with vacuum): 42 min (4 k-points) and 72 min (2 k-points) on 32 vCPUs.", "HSE06 single point, 2 runs (56 atoms, 4 k-points, cell with vacuum): 19 min each on 16 vCPUs (AMD EPYC).", "Together these used 93 vCPU-hours.", "These runs were for 5 cuts of its faces together."]}}